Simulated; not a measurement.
{"formula": "CaO", "space_group": "Fm-3m", "property": "the optical frequencies, with the atoms that move in each", "method": {"name": "lattice dynamics at Γ, starting from the crystal as relaxed in BLYP", "program": "our DFT code", "run_in": "BLYP", "as_run": ["Our DFT code calculated the vibrations at Γ by perturbation theory in BLYP, for the relaxed crystal."], "in_general": "The harmonic frequencies at the zone centre of the primitive cell are calculated in the ground state's own method and magnetic order, for a metal or an insulator. They leave out the longitudinal shift, anharmonicity and the rest of the zone, so they can't show that a crystal is stable. Against 15 or more crystals' measurements, r²SCAN's and HSE06's highest frequency was typically 2 or 3% off, more if soft. Our DFT code gives the force constants, or VASP the forces on displaced atoms, from which our own scripts take them. The scripts impose the crystal's symmetry and the acoustic sum rule, and find the modes."}, "notes": ["Our DFT code calculated the vibrations at Γ by perturbation theory in BLYP, for the relaxed crystal."], "structure": {"cell": {"a": 4.87}, "sites": [["Ca", "4a", 0, 0, 0], ["O", "4b", 0.5, 0.5, 0.5]], "relaxed_in": "BLYP", "starting_structure": "a measured one from the Crystallography Open Database"}, "values": {"lowest_optical_vibration_at_Γ_in_cm⁻¹": 247, "highest_vibration_at_Γ_without_the_longitudinal_shift_in_cm⁻¹": 247}, "notes_on_the_results": {"notes": ["Optical vibrations at Γ in cm⁻¹: 247 (×3). Its kinetic energy is 71% O and 29% Ca. In a polar crystal these are the transverse frequencies.", "Each element's frequency in cm⁻¹, if one of its atoms moved in every primitive cell, all in step, with the other atoms held, as a root mean square over sites and directions: Ca 132 and O 208. That leaves out the forces between an atom and its own copies, the nearest 3.4 Å away, so an atom that moved alone could be far faster. The root mean square of all the frequencies at Γ, with the three acoustic ones as zero, is 174 cm⁻¹."]}, "run_times": {"this_calculation": ["Our DFT code, BLYP DFPT Γ-point phonons with their ground state (2 atoms, 7×7×7 k-mesh): 2 s on 4 vCPUs (Intel Xeon)."]}}